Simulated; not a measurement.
{"material": "amorphous SiO₂/largely crystalline HfO₂ with an oxide layer of 75% P and 25% Po", "family": "dipole layers between amorphous silica and largely crystalline hafnia", "design": {"dopant": "P", "codopant": "Po", "share": 25}, "added_cations_1e14_per_cm2": {"P": 5.44, "Po": 1.81}, "method": "Learned potentials made this structure. NEP89 quenched the two films, and PET-MAD relaxed them, and then, with every mass set to 25 u, melted the middle of the stack at 5000 K, held it at 3200 K for 4.5 ps, cooled it to 1400 K in 9 ps and then to 100 K, and relaxed it. r²SCAN at 500 eV (PAW, Γ point, dipole correction) then relaxed it for up to 12 steps, towards 0.12 eV/Å. Atoms tagged 0 stayed where the potentials put them, and those tagged 2 moved as one body. The undoped stacks' and crystalline oxides' values were calculated beforehand in the DFT code, with the same PAW files. A threshold shift is the vacuum step of a blank, which is the same stack with a layer of HfO₂, less this stack's. In trials with P alone, no chain of bonds joined the silica to the hafnia in 3 of 16 cells. The shift of such a cell is that of two separate faces with the oxide between them, and not of a bonded gate stack.", "check_against_measurements": "This method missed its check: for six elements, differences between mean shifts were 0.32 V off, where 0.25 was allowed and predicting no change gives 0.44. That supports a large change's direction, and not its size. The other quantities are unchecked. No measured shift was compared for P. No measured shift was compared for Po.", "limits": "There is no silicon channel, gate metal or fixed charge, and the layer was put at the interface by hand. The potentials have no explicit long-range electrostatics. PET-MAD's energies favour large dipoles more than r²SCAN's do, so it probably exaggerates differences between layers. The slab's free faces can set its gap. The melt's height is fixed by an assumed volume for each oxide, which the added thickness mostly repeats.", "note": "This is one small glass. Its step scatters from glass to glass by 0.6 to 1.2 V, depending on the layer, so only the mean of many is a prediction. A state's shares are as the DFT code divides it among the atoms, and another division would give other shares.", "zero_of_the_shifts": "The blank only adds HfO₂ to HfO₂, which should shift nothing, yet its vacuum step lies 0.26 ± 0.05 V from that of the stack with no layer, for an unknown cause. So the zero of these shifts is unsure by about that much, and those from the blank were mostly more negative than the measured ones.", "threshold_shift_of_all_cells_V": {"mean": -1.216, "standard_error": 0.086, "cells": 121, "mean_from_the_stack_with_no_layer": -0.967}, "r2SCAN": {"vacuum_step_hafnia_less_silica_eV": -0.885, "slab_gap_eV": 3.289, "highest_filled_state_shares": {"O": 0.96, "Si": 0.0, "Hf": 0.04, "Po": 0.0, "P": 0.0}, "lowest_empty_state_shares": {"O": 0.47, "Si": 0.01, "Hf": 0.04, "Po": 0.47, "P": 0.01}, "threshold_shift_V": -0.811, "largest_force_left_eV_per_angstrom": 0.102, "dopants": {"P": {"effective_coordination_number": 3.97, "oxygen_bond_angstrom": 1.54, "share_of_its_oxygens_on_Si": 0.08, "share_of_its_oxygens_on_Hf": 0.83}, "Po": {"effective_coordination_number": 3.73, "oxygen_bond_angstrom": 2.108, "share_of_its_oxygens_on_Si": 0.33, "share_of_its_oxygens_on_Hf": 0.17}}, "Si_O_Si_bridges": 45, "oxygens_on_one_Si": 6, "O_O_bonds": 0}, "structure_from_the_learned_potentials": {"cell_angstrom": [10.5, 10.5, 30.0], "elements": "O O O O O Si Si O O O O O O O Si O O Si O O O Si Si Si Si O O Si O O O Si O Si O O O O O O O Si O O O Si O Si O O Si Si O O Si O Si O O Si Si O O O Si O Si O O Si O Si O O O O Hf Hf O Hf Hf O O O O O O O O Hf O O Hf Hf O Hf O Hf Hf O O O Hf O Hf Hf O Hf O Hf O O O O Hf O Hf Hf O Hf O Hf O Hf O O O O O O O O O O O O O O O Hf Hf Hf O O O O O Po Po O O O P O P O P O O O O O O O P O P O O P O", "tags": "000100001100000111100001011101001111100100100110101111101101001110011110211212212211111222212122211111211222112122121222111211122212112221212112111111111111111111111111111", "positions_angstrom": [[8.595, 2.858, 5.12], [7.49, 2.323, 7.43], [4.572, 2.184, 7.714], [8.917, 6.956, 16.592], [8.938, 7.068, 8.371], [7.246, 3.088, 6.021], [4.482, 1.883, 6.125], [7.182, 4.684, 6.303], [8.226, 2.896, 11.632], [4.871, 0.227, 9.413], [0.291, 10.341, 7.784], [3.583, 8.041, 5.668], [9.866, 8.601, 6.078], [5.073, 6.066, 6.232], [10.054, 2.414, 5.722], [10.333, 4.67, 11.252], [7.555, 6.538, 14.552], [4.131, 1.689, 9.156], [2.625, 1.009, 9.174], [5.875, 2.416, 5.441], [7.478, 7.368, 6.27], [3.532, 6.531, 6.272], [8.811, 2.454, 8.352], [6.177, 7.184, 13.87], [6.568, 6.095, 6.806], [8.812, 3.749, 9.254], [3.058, 9.232, 10.623], [4.306, 2.294, 11.928], [2.935, 6.519, 7.792], [2.505, 5.186, 10.354], [10.207, 0.818, 5.384], [3.209, 9.513, 6.255], [3.959, 3.604, 12.811], [0.058, 8.701, 11.436], [1.075, 9.782, 12.117], [3.339, 0.961, 12.152], [8.996, 1.143, 9.282], [2.65, 5.409, 5.458], [6.499, 6.269, 8.427], [4.261, 2.75, 10.351], [4.184, 0.282, 5.88], [2.167, 3.931, 5.999], [0.751, 5.832, 8.967], [8.343, 9.506, 7.897], [10.048, 2.59, 7.332], [7.713, 6.738, 9.454], [5.848, 1.887, 12.162], [9.527, 10.202, 8.794], [7.98, 5.612, 10.632], [0.786, 3.398, 5.296], [4.206, 4.949, 13.715], [2.698, 9.938, 12.071], [10.092, 9.31, 10.007], [5.401, 5.947, 13.15], [0.882, 5.754, 10.576], [2.064, 4.099, 7.634], [3.374, 10.032, 9.264], [3.305, 9.04, 13.291], [1.741, 9.798, 5.66], [8.824, 4.205, 10.789], [8.673, 8.107, 7.102], [3.147, 9.31, 7.858], [0.721, 7.211, 11.293], [6.625, 8.323, 12.808], [7.659, 8.91, 11.696], [3.262, 2.797, 5.594], [2.335, 5.307, 8.704], [7.376, 8.098, 10.306], [7.561, 0.043, 11.464], [7.408, 1.535, 12.14], [9.162, 8.6, 12.27], [0.245, 10.005, 6.194], [3.926, 2.784, 24.814], [4.407, 8.443, 18.528], [7.415, 3.614, 20.322], [1.485, 2.784, 24.874], [2.055, 2.308, 18.684], [2.634, 4.533, 24.448], [9.134, 8.033, 22.86], [4.959, 4.592, 17.193], [0.046, 6.282, 23.35], [9.175, 9.788, 24.81], [5.001, 6.362, 21.232], [4.886, 9.739, 21.146], [8.002, 10.09, 20.104], [0.0, 9.702, 21.174], [0.913, 6.678, 18.532], [9.174, 2.787, 24.812], [6.733, 2.785, 24.867], [2.633, 1.033, 24.447], [6.414, 1.036, 23.049], [1.642, 4.286, 18.56], [7.88, 4.535, 24.441], [9.276, 4.485, 20.626], [1.485, 9.781, 24.873], [0.048, 2.785, 23.344], [9.137, 1.041, 22.856], [4.39, 1.194, 20.709], [9.607, 0.884, 20.529], [3.714, 9.644, 16.209], [6.004, 1.605, 19.515], [7.114, 9.959, 15.368], [2.633, 8.032, 24.45], [2.793, 6.011, 19.958], [4.036, 7.995, 20.58], [5.296, 6.285, 23.34], [6.41, 4.536, 23.05], [7.881, 8.034, 24.442], [10.431, 6.144, 21.144], [2.698, 9.486, 18.085], [3.886, 1.036, 22.862], [0.494, 1.274, 19.217], [6.734, 6.286, 24.865], [3.927, 9.788, 24.819], [4.156, 1.278, 16.109], [3.885, 8.039, 22.863], [5.686, 9.073, 16.82], [7.883, 1.036, 24.439], [1.162, 1.034, 23.058], [0.049, 9.783, 23.343], [3.162, 5.89, 17.433], [4.077, 4.513, 20.773], [10.142, 2.819, 21.189], [5.296, 2.785, 23.341], [5.778, 1.576, 14.932], [2.177, 8.608, 19.929], [5.179, 2.915, 21.369], [1.16, 4.536, 23.062], [1.487, 6.282, 24.88], [3.929, 6.285, 24.816], [0.661, 7.873, 14.437], [6.734, 9.786, 24.868], [8.58, 7.616, 19.969], [9.704, 9.135, 18.52], [9.131, 4.541, 22.857], [3.883, 4.539, 22.86], [9.175, 6.284, 24.821], [2.914, 2.774, 20.42], [1.162, 8.029, 23.061], [0.182, 7.874, 20.155], [5.295, 9.786, 23.344], [9.006, 3.16, 17.171], [5.011, 4.655, 19.118], [6.412, 8.036, 23.051], [2.345, 1.773, 14.904], [5.5, 0.432, 17.266], [6.575, 5.945, 16.811], [10.07, 8.789, 15.937], [2.754, 7.729, 14.783], [5.303, 7.818, 15.091], [1.994, 0.832, 17.064], [3.821, 2.82, 17.327], [2.11, 5.74, 18.564], [3.253, 0.611, 19.152], [1.186, 1.378, 15.803], [8.095, 1.664, 16.066], [7.203, 0.964, 15.066], [8.416, 1.885, 18.881], [9.463, 4.343, 18.676], [7.203, 8.724, 18.126], [2.865, 5.922, 13.723], [1.309, 8.631, 16.905], [4.605, 4.503, 15.207], [7.893, 1.238, 13.686], [7.877, 6.014, 15.999], [0.264, 0.323, 15.232], [8.279, 8.902, 19.18], [0.388, 2.552, 16.444], [8.481, 4.604, 15.867], [7.062, 2.628, 19.184], [6.833, 3.345, 17.813]]}, "structure_after_r2SCAN": {"cell_angstrom": [10.5, 10.5, 30.0], "elements": "O O O O O Si Si O O O O O O O Si O O Si O O O Si Si Si Si O O Si O O O Si O Si O O O O O O O Si O O O Si O Si O O Si Si O O Si O Si O O Si Si O O O Si O Si O O Si O Si O O O O Hf Hf O Hf Hf O O O O O O O O Hf O O Hf Hf O Hf O Hf Hf O O O Hf O Hf Hf O Hf O Hf O O O O Hf O Hf Hf O Hf O Hf O Hf O O O O O O O O O O O O O O O Hf Hf Hf O O O O O Po Po O O O P O P O P O O O O O O O P O P O O P O", "tags": "000100001100000111100001011101001111100100100110101111101101001110011110211212212211111222212122211111211222112122121222111211122212112221212112111111111111111111111111111", "positions_angstrom": [[8.595, 2.858, 5.12], [7.49, 2.323, 7.43], [4.572, 2.184, 7.714], [9.112, 7.013, 16.431], [8.938, 7.068, 8.371], [7.246, 3.088, 6.021], [4.482, 1.883, 6.125], [7.182, 4.684, 6.303], [8.218, 2.927, 11.59], [4.879, 0.224, 9.402], [0.291, 10.341, 7.784], [3.583, 8.041, 5.668], [9.866, 8.601, 6.078], [5.073, 6.066, 6.232], [10.054, 2.414, 5.722], [10.341, 4.684, 11.229], [7.68, 6.59, 14.437], [4.146, 1.687, 9.154], [2.638, 1.02, 9.174], [5.875, 2.416, 5.441], [7.478, 7.368, 6.27], [3.532, 6.531, 6.272], [8.811, 2.454, 8.352], [6.262, 7.203, 13.813], [6.568, 6.095, 6.806], [8.815, 3.767, 9.23], [3.057, 9.247, 10.611], [4.334, 2.317, 11.91], [2.935, 6.519, 7.792], [2.505, 5.197, 10.352], [10.207, 0.818, 5.384], [3.209, 9.513, 6.255], [4.008, 3.651, 12.764], [0.078, 8.72, 11.433], [1.092, 9.806, 12.113], [3.347, 0.998, 12.128], [9.002, 1.147, 9.282], [2.65, 5.409, 5.458], [6.499, 6.269, 8.427], [4.313, 2.757, 10.331], [4.184, 0.282, 5.88], [2.167, 3.931, 5.999], [0.752, 5.849, 8.957], [8.343, 9.506, 7.897], [10.048, 2.59, 7.332], [7.713, 6.75, 9.445], [5.864, 1.871, 12.176], [9.527, 10.202, 8.794], [7.993, 5.634, 10.619], [0.786, 3.398, 5.296], [4.288, 4.997, 13.657], [2.717, 9.969, 12.052], [10.098, 9.318, 10.005], [5.492, 5.974, 13.078], [0.891, 5.771, 10.565], [2.064, 4.099, 7.634], [3.38, 10.039, 9.255], [3.35, 9.071, 13.248], [1.741, 9.798, 5.66], [8.833, 4.229, 10.762], [8.673, 8.107, 7.102], [3.147, 9.31, 7.858], [0.733, 7.228, 11.283], [6.645, 8.376, 12.77], [7.686, 8.941, 11.665], [3.262, 2.797, 5.594], [2.335, 5.307, 8.704], [7.396, 8.117, 10.285], [7.581, 0.068, 11.425], [7.433, 1.557, 12.103], [9.18, 8.628, 12.264], [0.245, 10.005, 6.194], [4.1, 2.938, 24.712], [4.589, 8.55, 18.452], [7.576, 3.773, 20.191], [1.658, 2.938, 24.772], [2.232, 2.435, 18.602], [2.807, 4.687, 24.347], [9.308, 8.187, 22.758], [5.133, 4.686, 17.109], [0.219, 6.436, 23.248], [9.348, 9.942, 24.708], [5.185, 6.504, 21.128], [5.071, 9.882, 21.05], [8.196, 10.21, 19.922], [0.167, 9.851, 21.057], [1.089, 6.802, 18.441], [9.348, 2.941, 24.711], [6.906, 2.939, 24.765], [2.806, 1.187, 24.346], [6.587, 1.19, 22.947], [1.822, 4.408, 18.446], [8.053, 4.689, 24.339], [9.44, 4.635, 20.517], [1.658, 9.935, 24.771], [0.221, 2.939, 23.242], [9.31, 1.195, 22.754], [4.569, 1.334, 20.615], [9.765, 1.03, 20.435], [3.868, 9.714, 16.112], [6.171, 1.747, 19.405], [7.231, 10.035, 15.303], [2.807, 8.186, 24.348], [2.97, 6.125, 19.854], [4.222, 8.137, 20.511], [5.469, 6.439, 23.238], [6.583, 4.69, 22.948], [8.054, 8.188, 24.34], [10.625, 6.277, 21.043], [2.874, 9.595, 18.019], [4.06, 1.19, 22.76], [0.646, 1.412, 19.122], [6.907, 6.44, 24.764], [4.1, 9.942, 24.718], [4.325, 1.371, 16.05], [4.058, 8.193, 22.761], [5.824, 9.132, 16.746], [8.056, 1.19, 24.338], [1.335, 1.188, 22.956], [0.222, 9.937, 23.241], [3.331, 6.019, 17.327], [4.266, 4.652, 20.68], [10.303, 2.977, 21.076], [5.469, 2.939, 23.239], [5.971, 1.714, 14.934], [2.353, 8.731, 19.851], [5.359, 3.057, 21.264], [1.333, 4.69, 22.961], [1.66, 6.436, 24.779], [4.103, 6.439, 24.715], [0.787, 7.912, 14.423], [6.908, 9.94, 24.766], [8.756, 7.733, 19.866], [9.89, 9.196, 18.369], [9.305, 4.695, 22.756], [4.056, 4.693, 22.758], [9.348, 6.438, 24.72], [3.096, 2.912, 20.319], [1.335, 8.183, 22.959], [0.362, 8.004, 20.077], [5.469, 9.94, 23.242], [9.196, 3.26, 17.08], [5.198, 4.795, 19.018], [6.585, 8.19, 22.949], [2.519, 1.848, 14.832], [5.625, 0.49, 17.215], [6.769, 6.019, 16.71], [10.237, 8.861, 15.885], [2.866, 7.783, 14.754], [5.407, 7.818, 15.053], [2.16, 0.926, 16.998], [3.998, 2.911, 17.268], [2.284, 5.863, 18.466], [3.411, 0.723, 19.082], [1.359, 1.459, 15.73], [8.312, 1.697, 16.003], [7.367, 1.039, 15.025], [8.58, 2.021, 18.787], [9.639, 4.468, 18.559], [7.404, 8.785, 17.98], [2.973, 5.99, 13.704], [1.486, 8.745, 16.823], [4.725, 4.539, 15.133], [8.009, 1.281, 13.62], [8.052, 6.073, 15.873], [0.445, 0.393, 15.173], [8.468, 8.995, 19.039], [0.568, 2.644, 16.355], [8.65, 4.663, 15.735], [7.228, 2.768, 19.074], [7.001, 3.45, 17.686]]}, "run_times": ["melt and quench of 2 cells with the learned potential PET-MAD, 64 runs (171 atoms): 2,550 to 6,141 s each on 4 vCPUs (AMD EPYC, Intel Xeon).", "r²SCAN relaxation, 126 runs (171 atoms): 370 to 3,231 s each on 16 vCPUs (AMD EPYC, Intel Xeon).", "HSE06 single point, 4 runs (171 atoms): 713 to 1,000 s each on 16 vCPUs (AMD EPYC)."]}